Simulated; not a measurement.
{"formula": "CaNi3AlB", "space_group": "P6/mmm", "property": "plasma frequency and Fermi velocity", "method": {"name": "r²SCAN", "program": "The DFT code and BoltzTraP2 26.3.1", "known_error": "In our tests on 28 metals, its plasma frequencies missed the measured ones by 13% in the median and were mostly too high, most of all in the magnets Fe and FeSn, at 1.7 and 2.6 times the measured."}, "notes": ["BoltzTraP2 interpolated the bands from 1800 irreducible k-points. The sums over the Fermi surface are at 300 K, without spin–orbit coupling. The plasma frequency is Drude's, unscreened. All electrons are taken to have one mean free path λ, which isn't calculated. Correlations that make electrons heavier are left out."], "structure": {"cell": {"a": 5.209, "c": 6.61}, "sites": [["Ca", "1a", 0, 0, 0], ["Ca", "1b", 0, 0, 0.5], ["Ni", "6i", 0.5, 0, 0.3003], ["Al", "2c", "1/3", "2/3", 0], ["B", "2d", "1/3", "2/3", 0.5]], "relaxed_in": "r²SCAN", "starting_structure": "a calculated one, made by putting other elements into a structure from the Materials Project or the Crystallography Open Database and relaxing it with the learned potential PET-OMat"}, "values": {"plasma_frequency_eV": 3.32, "rms_fermi_velocity_1e5_m_per_s": 3.41, "resistivity_times_mean_free_path_1e-16_ohm_m2": 18.2, "lowest_plasma_frequency_eV": 2.81, "highest_plasma_frequency_eV": 4.14, "resistivity_times_mean_free_path_along_best_axis_1e-16_ohm_m2": 16.4, "resistivity_times_mean_free_path_along_worst_axis_1e-16_ohm_m2": 19.2}, "ground_state": {"method": "r²SCAN", "program": "dft", "energy_above_hull_meV_per_atom": 0, "magnetic_order": "none"}, "notes_on_the_results": {"notes": ["The plasma frequency is 2.81 eV in the ab plane and 4.14 along c, with a root mean square of 3.32. On their own k-mesh, these sums have 0.47 states per eV and atom at the Fermi level.", "The resistivity times λ is 19.2 × 10⁻¹⁶ Ω m² in the ab plane and 16.4 along c, with a harmonic mean of 18.2."]}, "run_times": {"this_property": ["r²SCAN single point with band energies (12 atoms, 384 k-points, bands at 48 k-points): 18 s on 4 vCPUs (AMD EPYC).", "r²SCAN single point with band energies, 9 runs (12 atoms, 384 k-points): from 10 s (bands at 126 k-points) to 21 s (bands at 900 k-points) on 16 vCPUs (AMD EPYC), summing to 2.3 min.", "BoltzTraP2, band interpolation and Boltzmann transport, 5 runs (12 atoms, 8 bands): from 7 s (126 irreducible k-points) to 36 s (1,800 irreducible k-points) on 4 vCPUs (AMD EPYC), summing to 71 s.", "Together these used 42 vCPU-minutes."]}}